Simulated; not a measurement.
{"formula": "Sr3NiPtO6", "space_group": "R-3c", "property": "surface energy and band edges", "of": {"face": "(1 0 -1 1)", "terminations": ["O, with SrNi at 0.26 Å beneath it as cut", "Sr, with O at 0.17 Å beneath it as cut"]}, "method": {"name": "r²SCAN+U (U = 2.4 eV on Ni) on a slab, with HSE06 for the band edges that are marked so", "program": "dft", "known_error": "Magnets with a gap are untested, and on ten faces of other crystals ionisation energies were on average 0.8 eV too low in r²SCAN and 0.4 eV off in HSE06, and up to 1.7 and 1.1 too low. No slab in those tests had a U."}, "notes": ["The slab was started in the crystal's magnetic order, and no other was tried at the face.", "The band edges are the crystal's own, and leave out the face's states in the gap, which either side may hold.", "The moments are sizes, for each element's outermost atoms, however deep those lie. Each is within a sphere whose radius is about 0.4 of its atom's shortest bond, so a change in that bond at the face changes the value by that alone.", "The cut breaks 22.4 Sr–O (2.48 to 2.75 Å), 4.5 Ni–O (2.18 Å) and 2.2 Pt–O (2.02 Å) bonds per nm², for the two new faces together.", "The slab's two sides differ, so its energy and stress are their means, and any pair of numbers is in the order of the terminations.", "With a U, the d or f electrons at a face may have several states, and no other was sought.", "The slab is bare and stoichiometric. A learned potential (PET-OMat) chose its cut and starting positions, from which r²SCAN+U relaxed it, with its middle held. A reconstruction may have been missed.", "The remaining notes are on the crystal's structure and ground state.", "In our tests on oxides of divalent Mn or Ni, the gap in r²SCAN with a U was mostly too narrow, by up to 1.8 eV.", "With spin–orbit coupling a gap in r²SCAN+U is usually too narrow, so it needn't be nearer the real one than the gap without.", "r²SCAN+U can choose the wrong magnetic order, or give one to a crystal that really has none."], "caution": "The crystal's structure or ground state is in some doubt; see the notes after the results.", "structure": {"cell": {"a": 9.589, "c": 11.201}, "sites": [["Sr", "18e", 0.3649, 0, 0.25], ["Ni", "6a", 0, 0, 0.25], ["Pt", "6b", 0, 0, 0], ["O", "36f", 0.0257, 0.1744, 0.3852]], "relaxed_in": "r²SCAN+U (U = 2.4 eV on Ni)", "starting_structure": "a calculated one from the Materials Project", "slab": {"atoms": 66, "thickness_A": 20.0, "surface_cell": {"a": 6.68, "b": 6.68, "gamma": 91.8}}}, "values": {"mean_surface_energy_J_per_m2": 1.32, "ionisation_energy_eV": [4.2, 3.85], "electron_affinity_eV": [1.36, 1.01], "ionisation_energy_hse06_eV": [4.95, 4.6], "electron_affinity_hse06_eV": [0.76, 0.41], "filled_surface_states_above_valence_top_eV": 0.4, "empty_surface_states_below_conduction_bottom_eV": 1.53, "mean_tensile_surface_stress_averaged_over_directions_N_per_m": 0.7, "outer_atoms_move_out_from_slab_middle_A": [{"O": -0.07}, {"Sr": -0.22}], "moment_within_spheres_of_topmost_atoms_μB": [{"Ni": 1.59}, {"Ni": 1.68}], "their_moment_within_spheres_in_the_crystal_μB": [{"Ni": 1.7}, {"Ni": 1.7}]}, "ground_state": {"method": "r²SCAN+U", "program": "dft", "energy_above_hull_meV_per_atom": 0, "magnetic_order": "ferromagnetic", "kind_of_order_is_decided_in_this_method": false}, "notes_on_the_results": {"notes": ["The values leave out spin–orbit coupling, which takes the crystal's gap from 2.84 to 2.72 eV, and can move both band edges.", "The remaining notes are on the crystal's structure and ground state.", "The magnetic order is undecided, since the lowest states are too close to rank with confidence.", "The gap depends on the order: in r²SCAN+U and on the same k-points, another state, with opposed spins and no net moment, has a gap that is 0.13 eV wider."]}, "run_times": {"this_property": ["The learned potential PET-OMat, first guess at the structure, which DFT may not use (22 atoms): 11 s on 4 vCPUs (AMD EPYC).", "The learned potential PET-OMat, screening and relaxations of candidate slabs, 4 runs: from 96 s (at most 96 atoms, 1 face) to 5.8 min (at most 96 atoms, 10 faces) on 16 vCPUs (AMD EPYC), summing to 12 min.", "r²SCAN+U relaxation in a fixed cell, 6 runs (spin-polarised, cell with vacuum): from 71 s (66 atoms, 6 k-points, 5 steps) to 12 min (110 atoms, 12 k-points, 8 steps) on 16 vCPUs (AMD EPYC), summing to 26 min.", "r²SCAN+U single point, 13 runs (spin-polarised): from 24 s (22 atoms, 120 k-points) to 6.5 min (110 atoms, 15 k-points, cell with vacuum) on 16 vCPUs (AMD EPYC), summing to 32 min.", "r²SCAN+U single point, 3 runs (22 atoms, spin-polarised): from 29 s (36 k-points) to 42 s (54 k-points) on 4 vCPUs (AMD EPYC), summing to 1.8 min.", "r²SCAN+U single point with band energies, 3 runs (spin-polarised, cell with vacuum): from 6.6 min (110 atoms, 9 k-points, bands at 17 k-points) to 9.5 min (110 atoms, 15 k-points, bands at 14 k-points) on 16 vCPUs (AMD EPYC), summing to 23 min.", "r²SCAN+U single point with band energies (22 atoms, 3×3×3 k-mesh, bands at 1 k-point, spin-polarised): 21 s on 4 vCPUs (AMD EPYC).", "HSE06 single point with band energies (22 atoms, 3×3×3 k-mesh, bands at 3 k-points, spin-polarised): 73 s on 16 vCPUs (AMD EPYC).", "HSE06 single point, unfinished (66 atoms, 4 k-points, spin-polarised, cell with vacuum): 5.0 h on 16 vCPUs (AMD EPYC).", "HSE06 single point (44 atoms, 9 k-points, spin-polarised, cell with vacuum): 53 min on 16 vCPUs (AMD EPYC).", "HSE06 single point (66 atoms, 6 k-points, spin-polarised, cell with vacuum): 77 min on 32 vCPUs (AMD EPYC).", "Together these used 161 vCPU-hours.", "These runs were for 3 cuts of its faces together."]}}